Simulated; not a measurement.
{"formula": "FeGa4Al", "space_group": "I4/mcm", "property": "Bader charges", "method": {"name": "r²SCAN, with Bader's analysis of the density", "program": "our DFT code", "known_error": "In our tests on over 100 crystals, our DFT code's and VASP's mean charges of an element differed by 0.01 e in the median, and by about 0.3 e at most, in perchlorates, where our DFT code's match a calculation with all the electrons."}, "notes": ["A Bader charge is not an oxidation state: in a salt it's usually smaller, and in an alloy it also counts how the atoms share the space.", "Our own script averages the atoms' charges, and gives any maximum of the density on a bond between two like atoms of a non-metal or metalloid to those atoms.", "Electrons between the atoms, as in an electride, count as an atom's unless the density has a maximum there.", "The remaining notes are on the crystal's structure and ground state.", "r²SCAN puts the magnetic metals Cr, Fe and Co too low in energy beside many of their compounds, so one that has been made can seem unstable, most of all where that element is among its competing phases.", "r²SCAN can give a metal moments that are too large, or that the real one lacks, and can choose the wrong order."], "values": {"mean_charges_e": {"Fe": -1.07, "Ga": -0.11, "Al": 1.53}, "mean_basin_volumes_Å3": {"Fe": 16.4, "Ga": 17.4, "Al": 8.8}}, "structure": {"cell": {"a": 6.287, "c": 9.59}, "sites": [["Fe", "4a", 0, 0, 0.25], ["Ga", "16l", 0.1541, 0.6541, 0.1446], ["Al", "4c", 0, 0, 0]], "relaxed_in": "r²SCAN", "starting_structure": "a calculated one from the Alexandria database"}, "ground_state": {"method": "r²SCAN", "program": "our DFT code", "energy_above_hull_meV_per_atom": 49, "magnetic_order": "ferromagnetic"}, "run_times": {"this_property": ["Our DFT code, r²SCAN single point with Bader charges (12 atoms, 8×8×8 k-mesh, spin-polarised): 43 s on 16 vCPUs (AMD EPYC)."]}}